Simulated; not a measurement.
{"film": "amorphous In–Ga oxide (In:Ga = 1:1)", "defect": "one H in an oxygen vacancy", "method": "Plane-wave PAW DFT in VASP 6.6.1, with the potentials In_d, Ga_d_GW, Zn, O and H, at 450 eV, in a periodic amorphous cell of about 72 metal atoms, made self-consistent at the one k-point (¼, ¼, ¼). Each run begins with a rough one in PBEsol, which in a charged cell gives a BRMIX warning, as it starts from neutral atoms. Every run is a single point at a structure that r²SCAN relaxed in our DFT code, in a cell that a learned potential had quenched. A defect's structure is a minimum from a search about one site. It needn't be the lowest there, nor its charge the stable one. The cell has one defect for about 100 O, and a uniform background cancels any charge. Its O are matched to the perfect film's by the least movement, which also names any vacant site, and a distance from the defect is from the nearest of that site and its H. r²SCAN and LAK are meta-GGAs, and HSE06 is a screened hybrid. A quadrupole coupling, as NMR sees it, is C_Q = eQV_zz/h, where V_zz is the largest principal value in size of the electric field gradient at the nucleus, with the atoms at rest and no spin. η is that tensor's asymmetry, from 0 to 1, and near 1 the sign of C_Q means little. Q is 2.85783 for ²H, −25.58 for ¹⁷O, 772 for ¹¹⁵In, 107 for ⁷¹Ga and 122 for ⁶⁷Zn, in mb (Pyykkö, Mol. Phys. 116, 1328, 2018), the last good to 8%. The cores are frozen, so their polarisation is left out. The atoms described are any H, any hydroxyl's O, the nearest metal to any H on metal and, where electrons are trapped, the nearby metal or pair of metals whose spheres gain most s electrons in r²SCAN. Beside an H, those must also match the metals that hold the electrons in our DFT code. If that leaves no O or no metal, the most changed one is added, which is that within 4 Å whose 1s level the defect moves most, up or down. In, Ga and Zn count as bonded to O within 2.65, 2.35 and 2.5 Å, and to H within 2.45, 2.2 and 2.25, and H to O within 1.3.", "film's_making": "The film is modelled by 8 cubic, periodic and stoichiometric cells of 180 atoms, with no surface and no hydrogen of their own. A learned potential cooled each from a melt, at 10 K/ps from 1,900 to 700 K, at no pressure. r²SCAN relaxed the cells to zero pressure, though a cube keeps a shear stress of about 1 GPa, and aged them: it put a vacancy (neutral, and +2) or a proton at each O, or a hydride beside each metal atom, relaxed, undid that and relaxed again, and kept any form that was over 0.04 eV lower with no O–O or metal–metal bond. A wider search can still find lower ones. A sputtered or ALD film isn't made so, and its structure may differ.", "known_errors": "Against PySCF's r²SCAN with all electrons in 11 small molecules, the gradients at In, Ga and Zn were on average 10 to 12% too small with the usual potentials, and 2 to 4% with semicore ones, which free the next s and p shells. With either they were about 4% too small at O, and 3% too large at H. In four cells of amorphous InGaZnO₄, semicore potentials raised In's by 10%, Ga's by 9% and Zn's by 4%. No value here is corrected for that. In five defects' cells with the usual potentials, a cutoff of 600 eV or four k-points moved an element's in r²SCAN by under 1% on average. No larger cell was tried, and no second code has repeated a film.", "lab_check": "Against seven measured couplings of Zn, Ga and O in crystalline oxides and hydroxides, r²SCAN's median miss was 20%, which misses our bar of 15%, LAK's 20% and HSE06's 18%. r²SCAN's were 20 to 26% too small at three Ga, 43% at the one Zn, and up to 17% too large at three O. With semicore potentials, which we tried afterwards, its median miss was 18%. We found none at In or H, or in a film.", "series": "Quadrupole couplings: single H atoms in oxygen vacancies in amorphous In–Ga oxide (In:Ga = 1:1)", "cell": {"name": "cell 5, site 122", "atoms_with_no_defect": "In36 Ga36 O108", "side_Å": 13.21, "film's_density_g/cm³": 6.02}, "charge": "−1", "hydrogen_is": "H on metal", "metals_about_the_vacant_site_in_the_perfect_film": "In2Ga2", "atoms_within_4_Å_of_the_defect_or_described_below,_by_their_numbers_in_this_cell,_xyz_in_Å": "the vacant site: -0.42 0.10 -0.53; H 179: 0.00 0.00 0.00; In 32: 1.69 0.53 0.20; Ga 66: -1.54 1.70 -1.67; Ga 45: -0.26 -1.39 -2.49; O 84: -1.73 -0.38 -2.78; In 25: -2.32 0.33 1.33; O 81: -2.89 1.29 -0.38; O 95: 1.19 -0.38 -2.72; Ga 42: 0.71 1.57 -2.64; O 87: 1.52 -0.13 2.41; O 76: -1.00 1.68 2.12; O 152: 0.29 -2.67 -1.13; O 116: -1.95 -1.66 1.55; O 154: 2.87 -1.23 -0.14; O 125: 2.13 1.82 -1.44; O 86: -1.14 3.18 -0.41; O 88: 0.68 -2.94 1.45; In 15: -1.27 -3.11 0.29; Ga 38: 0.75 -1.72 2.90; Ga 64: 2.00 -2.83 -0.02; O 112: 2.84 2.05 1.25; O 161: -2.82 -2.89 -1.25", "about_this_form": ["In r²SCAN this form's highest filled level lies over the conduction edge or within 0.3 eV of it, so in a larger cell the band may take its electrons.", "Its H is bonded as at charge +1, and metals nearby trap the two further electrons. Except in Ga-rich films with no In, such forms nearly always lie over their site's form at +1 in HSE06, even with the Fermi level at the conduction edge."], "nuclei": [{"nucleus": "²H of atom 179", "is": "an H on metal", "neighbours_(and_how_many_O_each_metal_has)": "In at 1.78 Å (4 O); nearest O at 2.85 and 2.88 Å", "C_Q_MHz": {"r²SCAN": 0.054, "LAK": 0.056, "HSE06": 0.055}, "η": {"r²SCAN": 0.06, "LAK": 0.06, "HSE06": 0.07}}, {"nucleus": "¹⁷O of atom 125", "is": "the most changed O within 4 Å", "neighbours_(and_how_many_O_each_metal_has)": "Ga at 1.88 Å (4 O), In at 2.10 Å (6 O), In at 2.13 Å (4 O)", "from_the_defect_Å": 3.15, "in_the_perfect_film": "Ga at 1.79 Å (4 O), In at 2.11 Å (5 O), In at 2.12 Å (6 O)", "moved_from_there_Å": 0.22, "in_the_perfect_film_in_r²SCAN": {"C_Q_MHz": 5.61, "η": 0.34}, "C_Q_MHz": {"r²SCAN": 4.27, "LAK": 3.97, "HSE06": 4.55}, "η": {"r²SCAN": 0.59, "LAK": 0.6, "HSE06": 0.59}}, {"nucleus": "¹¹⁵In of atom 32", "is": "the nearest metal to an H on metal", "neighbours": "O at 2.13, 2.15, 2.18 and 2.31 Å; H at 1.78 Å; nearest metal Ga at 3.18 Å", "from_the_defect_Å": 1.78, "in_the_perfect_film": "O at 2.11, 2.16, 2.18, 2.18 and 2.18 Å; nearest metal In at 3.28 Å", "moved_from_there_Å": 0.19, "in_the_perfect_film_in_r²SCAN": {"C_Q_MHz": 205, "η": 0.29}, "C_Q_MHz": {"r²SCAN": -270, "LAK": -266, "HSE06": -281}, "η": {"r²SCAN": 0.65, "LAK": 0.64, "HSE06": 0.66}}, {"nucleus": "⁷¹Ga of atom 66", "is": "a metal with a share of the trapped electrons", "neighbours": "O at 1.91, 1.93 and 1.98 Å; nearest metal Ga at 2.45 Å", "from_the_defect_Å": 2.26, "in_the_perfect_film": "O at 1.90, 1.91, 1.91, 2.01 and 2.04 Å; nearest metal In at 2.99 Å", "moved_from_there_Å": 0.31, "s_electrons_gained_in_r²SCAN": 0.14, "in_the_perfect_film_in_r²SCAN": {"C_Q_MHz": 14.3, "η": 0.18}, "C_Q_MHz": {"r²SCAN": -28.0, "LAK": -29.9, "HSE06": -29.6}, "η": {"r²SCAN": 0.33, "LAK": 0.31, "HSE06": 0.31}}, {"nucleus": "⁷¹Ga of atom 42", "is": "a metal with a share of the trapped electrons", "neighbours": "O at 1.88, 1.93, 2.01 and 2.31 Å; nearest metal Ga at 2.45 Å", "from_the_defect_Å": 2.81, "in_the_perfect_film": "O at 1.79, 1.83, 1.85 and 1.89 Å; nearest metal In at 2.87 Å", "moved_from_there_Å": 1.34, "s_electrons_gained_in_r²SCAN": 0.07, "in_the_perfect_film_in_r²SCAN": {"C_Q_MHz": -20.7, "η": 0.56}, "C_Q_MHz": {"r²SCAN": -21.9, "LAK": -24.2, "HSE06": -23.6}, "η": {"r²SCAN": 0.93, "LAK": 0.85, "HSE06": 0.88}}], "other_atoms_within_4_Å": {"columns": "the atom (and its neighbours), its distance from the defect in Å, C_Q in MHz in the perfect film in r²SCAN, the same here in r²SCAN, LAK and HSE06, and η here in r²SCAN", "rows": ["Ga 45 (4 O, was 5 O) 2.47 -11.4 34.6 34.6 35.8 0.24", "O 84 (Ga2, was Ga3) 2.64 5.14 5.88 5.60 6.08 0.60", "In 25 (5 O) 2.67 -292 320 318 335 0.47", "O 81 (InGa2) 2.74 4.10 6.40 6.06 6.61 0.17", "O 95 (InGa2) 2.77 5.75 5.09 4.71 5.24 0.66", "O 87 (In3Ga) 2.85 3.75 -3.36 -3.14 -3.52 0.62", "O 76 (In3) 2.88 4.49 4.85 4.44 5.11 0.22", "O 152 (InGa3) 2.91 1.73 2.14 2.00 2.23 0.10", "O 116 (In3) 3.00 3.30 4.13 3.81 4.38 0.66", "O 154 (In2Ga) 3.13 6.48 6.16 5.73 6.43 0.22", "O 86 (In2Ga) 3.17 4.15 4.82 4.40 4.99 0.56", "O 88 (In2Ga2) 3.35 -3.17 -3.46 -3.38 -3.49 0.52", "In 15 (5 O) 3.38 -100 117 117 124 0.60", "Ga 38 (4 O) 3.45 22.7 19.5 19.6 20.3 0.64", "Ga 64 (5 O) 3.47 7.7 -8.4 -8.5 -9.1 0.25", "O 112 (In3Ga) 3.72 2.20 2.41 2.38 2.42 0.48", "O 161 (In2Ga) 3.90 5.44 6.15 5.72 6.42 0.19"]}, "run_times": ["r²SCAN ground state, with core levels and field gradients, in VASP, 2 runs (180 atoms): 792 to 874 s each on 16 vCPUs (AMD EPYC, Intel Xeon).", "LAK ground state, with core levels and field gradients, in VASP (180 atoms): 1,036 s on 16 vCPUs (AMD EPYC).", "HSE06 ground state, with core levels and field gradients, in VASP (180 atoms): 2,280 s on 16 vCPUs (AMD EPYC)."]}